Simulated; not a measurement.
{"formula": "YInS2", "space_group": "R3m", "property": "Bader charges", "method": {"name": "r²SCAN+rVV10, with Bader's analysis of the density", "program": "our DFT code", "known_error": "In our tests on over 100 crystals, our DFT code's and VASP's mean charges of an element differed by 0.01 e in the median, and by about 0.3 e at most, in perchlorates, where our DFT code's match a calculation with all the electrons."}, "notes": ["A Bader charge is not an oxidation state: in a salt it's usually smaller, and in an alloy it also counts how the atoms share the space.", "Our own script averages the atoms' charges, and gives any maximum of the density on a bond between two like atoms of a non-metal or metalloid to those atoms."], "caution": "The crystal's structure or ground state is in some doubt; see the notes after the results.", "structure": {"cell": {"a": 3.946, "c": 22.658}, "sites": [["Y", "3a", 0, 0, 0], ["In", "3a", 0, 0, 0.1708], ["S", "3a", 0, 0, 0.3986], ["S", "3a", 0, 0, 0.5976]], "relaxed_in": "r²SCAN+rVV10", "starting_structure": "a calculated one from the Alexandria database"}, "values": {"mean_charges_e": {"Y": 2.01, "In": 0.68, "S": -1.34}, "mean_basin_volumes_Å3": {"Y": 14.3, "In": 28.2, "S": 29.7}}, "ground_state": {"method": "r²SCAN+rVV10", "program": "our DFT code", "energy_above_hull_meV_per_atom": 84, "magnetic_order": "none"}, "notes_on_the_results": {"notes": ["The remaining notes are on the crystal's structure and ground state.", "Another structure of this formula, one built by analogy with a form of TlYS₂, in space group R-3m, lies 19 meV per atom below the crystal.", "At its size, the gap in r²SCAN+rVV10 is typically 20 to 40% too narrow, by our tests, and can be under half the real one."]}, "run_times": {"this_property": ["Our DFT code, r²SCAN+rVV10 single point with Bader charges (4 atoms, 400 k-points): 12 s on 4 vCPUs (AMD EPYC)."]}}